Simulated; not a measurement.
{"formula": "LaNiO2(O2)", "space_group": "P-1", "property": "phonon spectrum", "method": {"name": "harmonic phonons by finite displacements in r²SCAN+U", "program": "The DFT code for the forces and phonopy 4.13 for the interpolation, with our own scripts for the force constants and sums", "known_error": "In our tests of r²SCAN on magnetic insulators, mostly with a U, the highest optical frequency at Γ, without any longitudinal shift, was typically 1% from the measured one and at worst 35% (17 crystals), and the entropy, which lacks the spins' part, up to 22% too low (4)."}, "notes": ["The force constants are from frozen waves at 8 distinct wavevectors, on a superlattice that is at least 7 Å across.", "The LO–TO splitting is from Born charges and ε∞ found by perturbation theory with PBEsol+U, on the crystal as relaxed in PBEsol+U, with a U of 6.2 eV on Ni, so the longitudinal modes and the highest frequency are less sure than the rest.", "On a superlattice under 10 Å across the displacements may be off by 5% or more, since it has few of the long waves on which they rest.", "The sums over the modes are given whether or not the crystal survives to each temperature, and leave out anharmonicity, thermal expansion and the spins' part.", "An instability between the calculated wavevectors could be missed, as could a weak one to a uniform strain.", "The Debye temperature is that of a Debye spectrum with the same mean frequency, and can lie far from the usual one, which rests on the sound waves.", "The dispersion's lines are in the reciprocal axes of the conventional cell, and run from Γ up to the wave that doubles the primitive cell. A point with * is interpolated, which is least sure for the lowest branches, and can make a real mode imaginary. At ζ = 0 the longitudinal modes have their shift for that direction. On a superlattice under 10 Å across, a low mode with * can be off by half or more, as one was in our test of HfVGe.", "Wavevectors q are in the reciprocal axes of the conventional cell.", "The remaining notes are on the crystal's structure and ground state.", "In our tests on oxides, the gap in r²SCAN with a U missed measured ones by 0.5 eV on average, and was about as often too wide as too narrow.", "r²SCAN+U can choose the wrong magnetic order, or give one to a crystal that really has none."], "values": {"has_imaginary_modes": false, "highest_frequency_cm-1": 893, "optical_frequencies_at_gamma_cm-1": [91, 130, 199, 234, 245, 297, 312, 355, 392, 423, 544, 555, 603, 625, 877], "frequencies_at_zone_boundary_cm-1": {"q = (0, 0, 1/2)": [44, 69, 82, 128, 132, 193, 211, 233, 288, 333, 368, 396, 422, 546, 552, 615, 731, 876], "q = (0, 1/2, 1/2)": [57, 87, 136, 155, 206, 208, 228, 241, 310, 310, 364, 421, 444, 478, 580, 624, 648, 880], "q = (1/2, 1/2, 0)": [61, 90, 127, 139, 156, 184, 229, 245, 340, 357, 360, 405, 442, 547, 552, 587, 637, 867], "q = (1/2, 0, 1/2)": [82, 95, 122, 124, 157, 201, 222, 247, 256, 300, 364, 429, 450, 499, 581, 616, 649, 891], "q = (1/2, 0, 0)": [87, 104, 118, 152, 181, 184, 186, 252, 276, 302, 386, 395, 471, 482, 577, 623, 644, 893], "q = (0, 1/2, 0)": [93, 102, 139, 163, 171, 184, 227, 277, 277, 340, 376, 398, 454, 479, 574, 623, 651, 881], "q = (1/2, 1/2, 1/2)": [94, 109, 113, 134, 170, 189, 217, 245, 319, 362, 388, 404, 436, 550, 550, 583, 641, 866]}, "dispersion_cm-1": {"(ζ, 0, 0)": {"ζ = 0": [0, 0, 0, 91, 166, 199, 239, 245, 301, 312, 360, 409, 423, 555, 581, 617, 625, 877], "ζ = 1/8*": [34, 36, 66, 96, 174, 197, 232, 239, 295, 309, 363, 406, 431, 544, 590, 614, 626, 880], "ζ = 1/4*": [62, 70, 85, 135, 184, 193, 219, 233, 279, 305, 372, 401, 444, 523, 597, 609, 633, 885], "ζ = 3/8*": [83, 95, 97, 161, 176, 188, 202, 239, 278, 300, 381, 397, 458, 499, 584, 619, 640, 890], "ζ = 1/2": [87, 104, 118, 152, 181, 184, 186, 252, 276, 302, 386, 395, 471, 482, 577, 623, 644, 893]}, "(0, ζ, 0)": {"ζ = 0": [0, 0, 0, 98, 145, 199, 245, 275, 310, 312, 356, 398, 423, 555, 573, 617, 625, 877], "ζ = 1/8*": [36, 37, 68, 108, 158, 196, 233, 274, 302, 319, 359, 401, 424, 540, 586, 608, 632, 878], "ζ = 1/4*": [67, 70, 111, 132, 182, 200, 209, 269, 290, 328, 365, 404, 431, 516, 591, 607, 641, 879], "ζ = 3/8*": [87, 93, 128, 157, 175, 190, 225, 268, 281, 337, 372, 401, 444, 493, 579, 619, 648, 881], "ζ = 1/2": [93, 102, 139, 163, 171, 184, 227, 277, 277, 340, 376, 398, 454, 479, 574, 623, 651, 881]}, "(0, 0, ζ)": {"ζ = 0": [0, 0, 0, 91, 130, 225, 245, 255, 297, 312, 355, 392, 423, 545, 555, 625, 696, 877], "ζ = 1/8*": [15, 25, 47, 91, 130, 222, 234, 257, 294, 317, 357, 394, 422, 545, 554, 622, 702, 877], "ζ = 1/4*": [29, 47, 88, 89, 129, 211, 220, 251, 291, 325, 360, 397, 421, 546, 553, 618, 715, 877], "ζ = 3/8*": [40, 63, 84, 120, 129, 197, 214, 240, 289, 331, 365, 397, 421, 546, 552, 615, 727, 876], "ζ = 1/2": [44, 69, 82, 128, 132, 193, 211, 233, 288, 333, 368, 396, 422, 546, 552, 615, 731, 876]}}, "density_of_states": {"bin_width_cm-1": 50, "percent_of_modes": [1, 9, 12, 11, 10, 6, 5, 8, 9, 3, 4, 7, 7, 2, 0, 0, 0, 6]}, "mean_frequency_cm-1": 351, "mean_frequency_by_element_cm-1": {"La": 124, "Ni": 294, "O": 422}, "debye_temperature_of_the_mean_frequency_K": 673, "widest_gap_cm-1": 135, "branch_groups": [{"branches": 17, "range_cm-1": [0, 731], "kinetic_energy_percent": {"O": 65, "La": 18, "Ni": 18}}, {"branches": 1, "range_cm-1": [866, 893], "kinetic_energy_percent": {"O": 100}}], "zero_point_energy_meV_per_atom": 65.2, "vibrational_free_energy_meV_per_atom": {"50 K": 65, "100 K": 63, "200 K": 53, "298 K": 35, "600 K": -56, "1000 K": -231}, "vibrational_entropy_J_per_K_mol_atoms": {"50 K": 1.6, "100 K": 5.6, "200 K": 13.9, "298 K": 20.9, "600 K": 35.8, "1000 K": 48.0}, "isochoric_heat_capacity_J_per_K_mol_atoms": {"50 K": 3.4, "100 K": 8.6, "200 K": 15.5, "298 K": 19.2, "600 K": 23.1, "1000 K": 24.2}, "isochoric_specific_heat_at_298_K_J_per_g_K": 0.44, "mean_on_site_force_constant_N_per_m": {"La": 153, "Ni": 426, "O": 209}, "rms_displacement_along_one_axis_at_298_K_Å": {"La": 0.078, "Ni": 0.077, "O": 0.094}, "rms_displacement_along_one_axis_at_0_K_Å": {"La": 0.034, "Ni": 0.039, "O": 0.059}, "rms_displacement_by_axis_at_298_K_Å": {"La": {"a": 0.073, "b": 0.082, "c": 0.082}, "Ni": {"a": 0.088, "b": 0.089, "c": 0.071}, "O": {"a": 0.096, "b": 0.104, "c": 0.091}}}, "structure": {"cell": {"a": 3.977, "b": 4.021, "c": 5.732, "alpha": 72.42, "beta": 74.47, "gamma": 63.64}, "sites": [["La", "1a", 0, 0, 0], ["Ni", "1h", 0.5, 0.5, 0.5], ["O", "2i", 0.0032, 0.1676, 0.5211], ["O", "2i", 0.382, 0.3886, 0.8322]], "relaxed_in": "r²SCAN+U (U = 2.4 eV on Ni)", "starting_structure": "a calculated one from the Alexandria database"}, "ground_state": {"method": "r²SCAN+U", "program": "dft", "energy_above_hull_meV_per_atom": 169, "magnetic_order": "antiferromagnetic"}, "notes_on_the_results": {"notes": ["The optical frequencies at Γ are without the shift of the longitudinal modes, which takes none above the highest.", "The zone's boundary is listed only where a wave doubles the cell. The softest mode there has 87% of its kinetic energy on La and 13% on O, and moves the atoms mostly along b. La moves furthest.", "The forces are those of its calculated antiferromagnetic order at 0 K."]}, "run_times": {"this_property": ["r²SCAN+U single point, 97 runs (spin-polarised): from 23 s to 82 s (both of those: 12 atoms, 192 k-points) on 16 vCPUs (AMD EPYC), summing to 62 min.", "PBEsol+U single point, 4 runs (12 atoms, spin-polarised): from 7 s (36 k-points, light settings) to 23 s (72 k-points) on 4 vCPUs (AMD EPYC), summing to 51 s.", "PBEsol+U single point, 2 runs (12 atoms, spin-polarised): 16 s (270 k-points) and 22 s (288 k-points) on 16 vCPUs (AMD EPYC).", "PBEsol+U search for the lowest filling of the orbitals, 2 runs (12 atoms, 24 k-points, spin-polarised, light settings): 13 to 39 s each on 4 vCPUs (AMD EPYC).", "PBEsol+U relaxation (12 atoms, 140 k-points, spin-polarised, 7 steps): 24 s on 16 vCPUs (AMD EPYC).", "PBEsol+U single point with band energies, 3 runs (12 atoms, 270 k-points, spin-polarised): from 12 s (bands at 15 k-points) to 27 s (bands at 446 k-points) on 16 vCPUs (AMD EPYC), summing to 56 s.", "PBEsol+U DFPT permittivity and Born charges with their ground state (12 atoms, 160 k-points, 192-point k-mesh for the field's response in a reduced basis, 576-point k-mesh for the sum of the electric susceptibility, spin-polarised): 3.7 min on 16 vCPUs (AMD EPYC).", "phonopy, phonon spectrum and thermal properties from given force constants (6 atoms): 3 s on 4 vCPUs (AMD EPYC).", "phonopy, phonon density of states from given force constants (6 atoms): 2 s on 4 vCPUs (AMD EPYC).", "phonopy, phonon dispersion from given force constants (6 atoms): 1 s on 4 vCPUs (AMD EPYC).", "Together these used 18 vCPU-hours."]}}